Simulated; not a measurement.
{"capacitor": "A film of tetragonal (P4mm) PbTiO₃ (001), 17 cation planes thick, ending in PbO, at the polar bulk's lattice, between RuO₂-ended SrRuO₃(001) electrodes, with La in place of all the outermost cations at the top face", "model": "It's a periodic stack at 0 K, which starts as one domain with abrupt, coherent interfaces, though the search may move their outermost anions. One slab of the electrode joins the film's top to the next image's bottom, which shorts the capacitor. The cell's area is 15.0 Å², each plane has 1 of the film's cations, and the electrodes are strained onto it. All but three planes at each face of the film move sideways as one, so in its middle the octahedra can't tilt, nor the film polarise in its plane. Each electrode is centred on the fourfold axis of a simple perovskite's cell, and the stack is held to whatever symmetry it has.", "method": "Plane-wave PAW DFT in VASP 6.6.1 at 520 eV, with 6 irreducible k-points, Gaussian smearing of 0.15 eV and no spin. For each face the learned potential PET-MAD proposed structures, from the registries that keep a simple perovskite's fourfold axis, at one orientation of the electrode. The whole stack's atoms and its third cell vector were then relaxed in r²SCAN+rVV10, with PET-MAD proposing the steps. Every other method is a single point on that structure. A barrier is the distance from the Fermi level to the film's band edge, extrapolated to its outermost cations along the straight line of the electrostatic potential at its middle's atoms, whose slope is the field. In a polar (001) fluorite that line is fitted with a tail from each face, which falls to 31% a plane, so its field is the one that the middle would have without the faces' distortions. r²SCAN+rVV10's edges are those of a crystal that repeats the film's middle, on a Γ-centred mesh and without spin–orbit coupling. Each other method's edges are those, moved by its difference from r²SCAN+rVV10 in the bulk. r²SCAN+rVV10, PBEsol, LDA and RPBE, whose gaps are too small, are each self-consistent in the whole stack, as is TASK, whose gap is wider. The values with HSE06's edges keep r²SCAN+rVV10's potential and Fermi level in the stack. HSE06's shift of the bulk's edges is calculated with the PAW file Pb_d, and everything else with Pb_d_GW. The polarisation is the Berry phase of the crystal that repeats the middle, and the displacement field adds the electrons' response to the film's field, by PBEsol's optical permittivity. A layer's offset is null where it lacks a fifth or more of the bulk's anions. A contact is a pair within 1.2 times the sum of its covalent radii, and isn't a bond where anions lie between two metals.", "known_errors": "These ideal interfaces miss our marks against measured ones, which are rough, oxidised and full of defects. Our 52 barriers with HSE06's edges are a mean of 0.6 eV (28%) off, counting three that we couldn't calculate as wholly wrong, and their changes between electrodes 0.47 eV (94%), with 71% of signs right. In GaN the Fermi level always came out too near the valence band, by up to 1.2 eV. In our own tests, HSE06 in the whole stack differed from its edges alone by a mean of 0.15 eV, and by up to 0.7 (25%). An electrode twice as thick moved two stacks' barriers by up to 0.07 eV (3%), and Quantum ESPRESSO matched VASP's PBEsol barriers to a mean of 0.01 eV (under 1%). The barriers' changes on switching also miss our mark. Eight are a mean of 0.7 eV (130%) from measured ones, which is worse than guessing no change. SrRuO₃'s screening length on BaTiO₃ is 2.1 and 3.4 times two measured ones. An electrode twice as thick moved two stacks' changes by 0.05 eV (14 and 10%). These energies have no measured values to be checked against. Faces of nearly the same energy can have very different barriers, and the search can miss a lower one. Between HfO₂, Hf₀.₅Zr₀.₅O₂ and ZrO₂ on one electrode, beyond the usual shift between those films, 30% of the barriers differed by over 0.25 eV (14% of their mean), and the worst by 2.5 eV, which can reverse the change on switching. So such a difference may come from the face that was found, and not from the film or electrode.", "numerical_checks": {"polarised_upwards": "The relaxation took 18 DFT points, and left a largest force of 0.014 eV/Å. A single point with spin ended with moments of up to 1.35 µB, on Ru, and an energy 0.937 eV a cell lower. A finer k-mesh moves PBEsol's barriers by up to 0.083 eV (4.9% of its gap), and the voltage across the film from 0.649 to 0.583 V (by 10%). Spin moves r²SCAN+rVV10's barriers by up to 0.158 eV (7.7% of its gap), and the voltage across the film from 0.845 to 0.747 V (by 12%).", "polarised_downwards": "The relaxation took 9 DFT points, and left a largest force of 0.030 eV/Å. A single point with spin ended with moments of up to 1.36 µB, on Ru, and an energy 0.924 eV a cell lower. A finer k-mesh moves PBEsol's barriers by up to 0.084 eV (5.0% of its gap), and the voltage across the film from 0.652 to 0.585 V (by 10%). Spin moves r²SCAN+rVV10's barriers by up to 0.164 eV (8.0% of its gap), and the voltage across the film from 0.860 to 0.739 V (by 14%)."}, "doubts": ["Some of these results are doubtful; see the notes after them."], "the_film's_bulk": {"lattice": "stress-free", "atoms_in_its_cell": 5, "that_cell's_r²SCAN+rVV10_edges_A": [3.879, 3.879, 4.179], "angles_deg": [90.0, 90.0, 90.0], "gaps_eV": {"r²SCAN+rVV10": 2.04, "PBEsol": 1.7, "LDA": 1.64, "RPBE": 1.78, "TASK": 2.55, "HSE06": 2.94}, "the_polar_phase's_r²SCAN+rVV10_polarisation_across_the_film_uC_per_cm2": 91.8, "its_PBEsol_optical_permittivity": 6.77}, "the_electrodes": {"crystal": "cubic perovskite SrRuO₃", "face": "RuO₂-ended SrRuO₃(001)", "r²SCAN+rVV10_bulk_a_b_c_A": [3.919, 3.919, 3.919], "principal_strains_to_fit_the_film_percent": [-1.0, -1.0], "atomic_planes": 7, "atoms_in_its_first_plane": {"Ru": 1, "O": 2}}, "what_the_change_does": {"about": "These are against the same capacitor with no change. The changed face was searched afresh, so they include any change in its reconstruction or registry, which can outweigh a small change's own effect.", "without_the_change": "It stays polar, with 76% of the bulk's polarisation across its middle.", "polarised_upwards": {"outcome": "Its polarisation reversed.", "shift_of_the_top's_electron_barrier_eV": {"the_methods_agree_in_sign": "yes"}}, "polarised_downwards": {"outcome": "It stays polar, with 87% of the bulk's polarisation across its middle.", "shift_of_the_top's_electron_barrier_eV": {"the_methods_agree_in_sign": "yes"}}}, "polarised_upwards": {"outcome": "Its polarisation reversed.", "between_the_outermost_cation_planes_A": 32.97, "r²SCAN+rVV10_in_the_middle": {"upward_polarisation_of_its_structure_at_no_field_uC_per_cm2": -78.8, "upward_displacement_field_uC_per_cm2": -77.2, "strain_across_the_film_percent": -1.6}, "r²SCAN+rVV10_cation_planes_from_the_bottom": {"height_A": [0.0, 2.17, 4.09, 6.26, 8.19, 10.36, 12.3, 14.47, 16.41, 18.58, 20.52, 22.69, 24.63, 26.81, 28.73, 30.93, 32.97], "cations'_offset_above_their_layer's_anions_A": [-0.36, -0.28, -0.37, -0.29, -0.38, -0.29, -0.38, -0.29, -0.38, -0.29, -0.38, -0.29, -0.38, -0.28, -0.39, -0.3, -0.07], "that_offset_in_the_bulk_A": [0.47, 0.34, 0.47, 0.34, 0.47, 0.34, 0.47, 0.34, 0.47, 0.34, 0.47, 0.34, 0.47, 0.34, 0.47, 0.34, 0.47], "states_at_the_Fermi_level_per_eV_and_cation": [0.12, 0.041, 0.0032, 0.0045, 7.6e-05, 0.00016, 4.3e-06, 5e-06, 4.6e-07, 4.9e-07, 3.6e-07, 6.2e-06, 1.4e-05, 0.00015, 0.00072, 0.0091, 0.1], "cations'_mean_Bader_charge_e": [1.42, 2.29, 1.43, 2.3, 1.43, 2.3, 1.43, 2.3, 1.43, 2.3, 1.43, 2.3, 1.43, 2.3, 1.43, 2.31, 2.16]}, "r²SCAN+rVV10_interfaces": {"bottom": {"outermost_cations_to_the_electrode's_first_plane_A": 1.67, "that_plane's_buckling_A": 0.14, "outermost_non-metals'_heights_beyond_those_cations_A": {"O": [-0.36]}, "contacts_from_the_film_to_the_electrode": [{"pair": "O–Ru", "per_nm2": 6.6, "shortest_and_mean_A": [2.13, 2.13]}, {"pair": "Pb–O", "per_nm2": 26.6, "shortest_and_mean_A": [2.53, 2.53]}, {"pair": "Pb–Ru", "per_nm2": 26.6, "shortest_and_mean_A": [3.26, 3.26]}, {"pair": "Pb–Sr", "per_nm2": 6.6, "shortest_and_mean_A": [3.85, 3.85]}], "the_film_is_reconstructed_here": "Its atoms under the outermost cations lie up to 0.9 Å from the bulk's sites.", "Bader_charge_of_the_electrode's_nearer_half_e_per_nm2": -3.3, "outermost_non-metals'_mean_Bader_charges_e": {"O": -1.16}, "search": "Of 2 structures relaxed on PET-MAD, no other was distinct and low enough to try in DFT."}, "top": {"outermost_cations_to_the_electrode's_first_plane_A": 1.99, "that_plane's_buckling_A": 0.1, "outermost_non-metals'_heights_beyond_those_cations_A": {"O": [0.07]}, "contacts_from_the_film_to_the_electrode": [{"pair": "O–Ru", "per_nm2": 6.6, "shortest_and_mean_A": [1.99, 1.99]}, {"pair": "La–O", "per_nm2": 26.6, "shortest_and_mean_A": [2.75, 2.75]}, {"pair": "La–Ru", "per_nm2": 26.6, "shortest_and_mean_A": [3.42, 3.42]}, {"pair": "La–Sr", "per_nm2": 6.6, "shortest_and_mean_A": [4.09, 4.09]}], "the_film_is_reconstructed_here": "Its atoms under the outermost cations lie up to 0.9 Å from the bulk's sites.", "Bader_charge_of_the_electrode's_nearer_half_e_per_nm2": -2.7, "outermost_non-metals'_mean_Bader_charges_e": {"O": -1.23}, "search": "Of 2 structures relaxed on PET-MAD, no other was distinct and low enough to try in DFT."}}, "r²SCAN+rVV10_structure": {"formula": "Pb8O36Ti8La1Ru4Sr3", "cell_A": [[3.879, 0.0, 0.0], [0.0, 3.879, 0.0], [0.0, 0.0, 48.778]]}}, "polarised_downwards": {"outcome": "It stays polar, with 87% of the bulk's polarisation across its middle.", "between_the_outermost_cation_planes_A": 33.01, "r²SCAN+rVV10_in_the_middle": {"upward_polarisation_of_its_structure_at_no_field_uC_per_cm2": -79.7, "upward_displacement_field_uC_per_cm2": -78.1, "strain_across_the_film_percent": -1.6}, "r²SCAN+rVV10_cation_planes_from_the_bottom": {"height_A": [0.0, 2.18, 4.1, 6.27, 8.21, 10.38, 12.31, 14.49, 16.43, 18.6, 20.54, 22.72, 24.66, 26.84, 28.77, 30.97, 33.01], "cations'_offset_above_their_layer's_anions_A": [-0.37, -0.28, -0.38, -0.29, -0.38, -0.29, -0.38, -0.29, -0.38, -0.29, -0.38, -0.29, -0.39, -0.29, -0.39, -0.3, -0.07], "that_offset_in_the_bulk_A": [-0.47, -0.34, -0.47, -0.34, -0.47, -0.34, -0.47, -0.34, -0.47, -0.34, -0.47, -0.34, -0.47, -0.34, -0.47, -0.34, -0.47], "states_at_the_Fermi_level_per_eV_and_cation": [0.12, 0.044, 0.0032, 0.0067, 9.5e-05, 0.00024, 6.5e-06, 6.5e-06, 7.3e-07, 5e-07, 3.6e-07, 5.9e-06, 1.3e-05, 0.00014, 0.00069, 0.0089, 0.1], "cations'_mean_Bader_charge_e": [1.42, 2.29, 1.43, 2.3, 1.43, 2.3, 1.43, 2.3, 1.43, 2.3, 1.43, 2.3, 1.43, 2.3, 1.43, 2.31, 2.16]}, "r²SCAN+rVV10_interfaces": {"bottom": {"outermost_cations_to_the_electrode's_first_plane_A": 1.67, "that_plane's_buckling_A": 0.14, "outermost_non-metals'_heights_beyond_those_cations_A": {"O": [-0.37]}, "contacts_from_the_film_to_the_electrode": [{"pair": "O–Ru", "per_nm2": 6.6, "shortest_and_mean_A": [2.13, 2.13]}, {"pair": "Pb–O", "per_nm2": 26.6, "shortest_and_mean_A": [2.53, 2.53]}, {"pair": "Pb–Ru", "per_nm2": 26.6, "shortest_and_mean_A": [3.26, 3.26]}, {"pair": "Pb–Sr", "per_nm2": 6.6, "shortest_and_mean_A": [3.86, 3.86]}], "Bader_charge_of_the_electrode's_nearer_half_e_per_nm2": -3.32, "outermost_non-metals'_mean_Bader_charges_e": {"O": -1.16}, "search": "Of 2 structures relaxed on PET-MAD, no other was distinct and low enough to try in DFT."}, "top": {"outermost_cations_to_the_electrode's_first_plane_A": 1.99, "that_plane's_buckling_A": 0.1, "outermost_non-metals'_heights_beyond_those_cations_A": {"O": [0.07]}, "contacts_from_the_film_to_the_electrode": [{"pair": "O–Ru", "per_nm2": 6.6, "shortest_and_mean_A": [1.99, 1.99]}, {"pair": "La–O", "per_nm2": 26.6, "shortest_and_mean_A": [2.76, 2.76]}, {"pair": "La–Ru", "per_nm2": 26.6, "shortest_and_mean_A": [3.43, 3.43]}, {"pair": "La–Sr", "per_nm2": 6.6, "shortest_and_mean_A": [4.1, 4.1]}], "Bader_charge_of_the_electrode's_nearer_half_e_per_nm2": -2.71, "outermost_non-metals'_mean_Bader_charges_e": {"O": -1.23}, "search": "Of 2 structures relaxed on PET-MAD, no other was distinct and low enough to try in DFT."}}, "r²SCAN+rVV10_structure": {"formula": "La1O36Ti8Pb8Ru4Sr3", "cell_A": [[3.879, 0.0, 0.0], [0.0, 3.879, 0.0], [0.0, 0.0, 48.858]]}}, "notes_on_the_results": {"doubts": ["With the film polarised upwards, it didn't keep its starting state throughout. Its polarisation reversed.", "With the film polarised upwards, spin moves r²SCAN+rVV10's barriers by up to 0.158 eV (7.7% of its gap), and the voltage across the film from 0.845 to 0.747 V (by 12%).", "With the film polarised upwards, in r²SCAN+rVV10 a band edge at a face is past the Fermi level, so carriers have spilled into the film. ", "With the film polarised downwards, spin moves r²SCAN+rVV10's barriers by up to 0.164 eV (8.0% of its gap), and the voltage across the film from 0.860 to 0.739 V (by 14%).", "With the film polarised downwards, in r²SCAN+rVV10 a band edge at a face is past the Fermi level, so carriers have spilled into the film. ", "In the capacitor that it's compared with, in r²SCAN+rVV10 a band edge at a face is within 0.3 eV of the Fermi level or past it, so carriers may spill into the film and screen it more than they would with the true gap."]}, "run_times": ["r²SCAN+rVV10 relaxation of the film's bulk crystal in VASP (5 atoms): 538 s on 32 vCPUs (AMD EPYC).", "r²SCAN+rVV10, PBEsol, LDA, RPBE, TASK band edges of the film's bulk crystal in VASP (5 atoms): 48 s on 32 vCPUs (AMD EPYC).", "r²SCAN+rVV10, HSE06 band edges of the film's bulk crystal in VASP (5 atoms): 689 s on 32 vCPUs (AMD EPYC).", "r²SCAN+rVV10 Berry phases and PBEsol optical permittivity of the film's bulk crystal in VASP (5 atoms): 880 s on 32 vCPUs (AMD EPYC).", "r²SCAN+rVV10 relaxation of an electrode's bulk crystal in VASP (5 atoms): 482 s on 16 vCPUs (AMD EPYC).", "search for an interface's structure with the learned potential PET-MAD, 4 runs (35 atoms): 24 to 68 s each on 8 vCPUs (AMD EPYC, Intel Xeon).", "first relaxation of a capacitor with the learned potential PET-MAD, 3 runs (60 atoms): 15 to 16 s each on 8 vCPUs (AMD EPYC).", "r²SCAN+rVV10 relaxation of a capacitor in VASP, with steps from PET-MAD, 4 runs (60 atoms): 1,761 to 3,564 s each on 32 vCPUs (AMD EPYC).", "r²SCAN+rVV10 single point of a capacitor in VASP, with Bader charges by critic2, 3 runs (60 atoms): 375 to 516 s each on 32 vCPUs (AMD EPYC).", "PBEsol, LDA, RPBE single points of a capacitor in VASP, 3 runs (60 atoms): 377 to 458 s each on 32 vCPUs (AMD EPYC).", "PBEsol single point of a capacitor in VASP, 3 runs (60 atoms): 444 to 558 s each on 32 vCPUs (AMD EPYC, Intel Xeon).", "r²SCAN+rVV10 single point of a capacitor with spin in VASP, 3 runs (60 atoms): 806 to 1,531 s each on 32 vCPUs (AMD EPYC, Intel Xeon).", "TASK single point of a capacitor in VASP, 2 runs (60 atoms): 624 to 651 s each on 32 vCPUs (AMD EPYC).", "r²SCAN+rVV10 band edges and Berry phase of a crystal that repeats the film's middle in VASP, 3 runs (5 atoms): 107 to 162 s each on 32 vCPUs (AMD EPYC, Intel Xeon).", "single points of a capacitor in VASP, with no result: 693 s on 32 vCPUs (AMD EPYC)."]}